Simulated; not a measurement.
{"formula": "Y2AgAu2", "space_group": "P4/mbm", "property": "Mössbauer parameters", "of": {"nucleus": "197Au"}, "method": {"name": "r²SCAN", "program": "dft", "known_error": "Those of linear gold(I) were 11 to 38% too small, and those of square-planar gold(III) up to 1.9 mm/s off, most of all where the measured one is near zero."}, "notes": ["Spin–orbit coupling is left out, which can move the gradients at and beside Au. In our tests it moved some heavy elements' by next to nothing, and Bi's in Bi₂Se₃ by over half.", "The line was fitted to shifts from −1.47 to +2.45 mm/s, so one outside that range may be further off."], "structure": {"cell": {"a": 7.828, "c": 3.737}, "sites": [["Y", "4g", 0.1684, 0.6684, 0], ["Ag", "2b", 0, 0, 0.5], ["Au", "4h", 0.3688, 0.8688, 0.5]], "relaxed_in": "r²SCAN", "starting_structure": "a calculated one from the Open Quantum Materials Database"}, "values": {"sites": {"Au": {"isomer_shift_mm_per_s": null, "quadrupole_splitting_mm_per_s": 1.86, "Vzz_1e21_V_per_m2": 17.4, "asymmetry": 0.24, "Vzz_axis": "along c"}}}, "ground_state": {"method": "r²SCAN", "program": "dft", "energy_above_hull_meV_per_atom": 26, "magnetic_order": "none"}, "notes_on_the_results": {"notes": ["The parameters are for atoms at rest. Velocities are for the γ ray of 77.3 keV. The splitting has the sign of eQVzz, for the ground level's tabulated quadrupole moment Q of +547 mb (Stone, IAEA, INDC(NDS)-0833, 2021).", "At Au the isomer shift comes out as +6.88 mm/s.", "By Löwdin's projections in the DFT code, Au's d orbitals hold 9.59 electrons, and dxy + dx²−y² − (dxz + dyz)/2 − dz² is +0.01, with z along the axis of Vzz. These counts move charge from anions to cations, so they compare only between sites with like neighbours, and to about 0.03 electron. A positive imbalance makes Vzz more positive, but uneven p orbitals, which aren't counted, often outweigh it.", "The isomer shift is against a source in Pt, from the density at the nucleus by a straight line that is fitted to the measured shifts of 12 sites. It misses those by nearly a fifth of their range, so the shift isn't given as a value."]}, "run_times": {"this_property": ["r²SCAN single point with electric field gradients (10 atoms, 1,782 k-points): 2.0 min on 4 vCPUs (Intel Xeon).", "r²SCAN single point with electric field gradients on a coarser k-mesh as a check (10 atoms, 792 k-points): 55 s on 4 vCPUs (Intel Xeon).", "r²SCAN single point (10 atoms, 400 k-points): 54 s on 4 vCPUs (Intel Xeon).", "Together these used 15 vCPU-minutes."]}}